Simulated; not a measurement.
{"material": "amorphous SiO₂/largely crystalline HfO₂ with an oxide layer of B, at 10.9×10¹⁴ cations/cm²", "family": "thinner and thicker dipole layers between amorphous silica and largely crystalline hafnia", "design": {"dopant": "B", "codopant": null, "share": 50, "cations": 12}, "added_cations_1e14_per_cm2": {"B": 10.88}, "method": "Learned potentials made this structure. NEP89 quenched the two films, and PET-MAD relaxed them, and then, with every mass set to 25 u, melted the middle of the stack at 5000 K, held it at 3200 K for 4.5 ps, cooled it to 1400 K in 9 ps and then to 100 K, and relaxed it. r²SCAN at 500 eV (PAW, Γ point, dipole correction) then relaxed it for up to 12 steps, towards 0.12 eV/Å. Atoms tagged 0 stayed where the potentials put them, and those tagged 2 moved as one body. The undoped stacks' and crystalline oxides' values were calculated beforehand in the DFT code, with the same PAW files. A threshold shift is the vacuum step of a blank, which is the same stack with a layer of HfO₂, less this stack's. The blank's layer has as many cations as this one. What HSE06 adds to the blank is taken from a blank with eight. No cell was tested for whether bonds still join the silica to the hafnia.", "check_against_measurements": "At this dose the method failed its check. With La, Al and Y, mean shifts from the blank were 0.37 V off, where predicting no shift gives 0.29, though the three came out in the measured order. From the stack with no layer, which wasn't the check's zero, they were 0.20 V off. The measured values were interpolated or scaled from other doses, and the other elements and quantities are unchecked at this one. No measured shift was compared for B.", "limits": "There is no silicon channel, gate metal or fixed charge, and the layer was put at the interface by hand. The potentials have no explicit long-range electrostatics. PET-MAD's energies favour large dipoles more than r²SCAN's do, so it probably exaggerates differences between layers. The slab's free faces can set its gap. The melt's height is fixed by an assumed volume for each oxide, which the added thickness mostly repeats.", "note": "This is one small glass. Its step scatters from glass to glass by 0.6 to 1.2 V, depending on the layer, so only the mean of many is a prediction. A state's shares are as the DFT code divides it among the atoms, and another division would give other shares.", "zero_of_the_shifts": "The blank only adds HfO₂ to HfO₂, which should shift nothing, yet its vacuum step lies 0.41 ± 0.05 V from that of the stack with no layer, for an unknown cause. So the zero of these shifts is unsure by about that much, and those from the blank were mostly more negative than the measured ones. This layer's mean shift is negative from the blank and positive from the stack with no layer, so the calculation doesn't show which way it moves a threshold.", "threshold_shift_of_all_cells_V": {"mean": -0.184, "standard_error": 0.105, "cells": 127, "mean_from_the_stack_with_no_layer": 0.22}, "r2SCAN": {"vacuum_step_hafnia_less_silica_eV": -1.126, "slab_gap_eV": 4.475, "highest_filled_state_shares": {"O": 0.95, "Si": 0.0, "Hf": 0.03, "B": 0.03}, "lowest_empty_state_shares": {"O": 0.4, "Si": 0.0, "Hf": 0.6, "B": 0.0}, "threshold_shift_V": -0.482, "largest_force_left_eV_per_angstrom": 2.831, "dopants": {"B": {"effective_coordination_number": 2.94, "oxygen_bond_angstrom": 1.375, "share_of_its_oxygens_on_Si": 0.43, "share_of_its_oxygens_on_Hf": 0.39}}, "Si_O_Si_bridges": 40, "oxygens_on_one_Si": 16, "O_O_bonds": 0}, "structure_from_the_learned_potentials": {"cell_angstrom": [10.5, 10.5, 30.0], "elements": "O Si O O O O Si O O O Si O O O Si O O Si O Si O Si O O O Si O Si Si O Si Si O O O O Si O O O O O Si O O O O O Si Si Si Si O O O O O O O O Si O O Si Si Si O O Si O Si O Hf O O O Hf Hf Hf O O O Hf Hf O O O Hf Hf O O Hf O O O O Hf O O Hf Hf Hf O O O O O O Hf O Hf O O O O O Hf O Hf Hf O Hf O Hf O O O O O O Hf O Hf O O O O O Hf Hf O O O O B B O B O O O O B O O O B O O O O B O O B B O B B B B O O O", "tags": "101011110110010110111010100010111101110000100001001010100100000101101100222222211122122112121111122112221122211121212121212121212211221212111211111111111111111111111111111111", "positions_angstrom": [[8.484, 3.809, 15.469], [9.276, 6.598, 8.963], [1.776, 0.233, 11.031], [2.996, 5.014, 5.246], [6.308, 3.768, 11.881], [9.308, 10.055, 13.218], [9.289, 9.987, 14.823], [9.909, 7.896, 11.753], [1.563, 6.036, 6.977], [8.434, 6.331, 10.344], [1.793, 0.346, 12.654], [9.256, 2.443, 7.53], [2.486, 1.594, 8.97], [4.219, 9.076, 12.12], [8.118, 1.306, 7.419], [8.717, 10.066, 10.7], [5.28, 5.307, 10.087], [5.619, 5.34, 8.517], [4.187, 1.02, 10.914], [2.991, 0.484, 9.992], [1.439, 5.278, 13.438], [3.418, 9.474, 7.5], [3.454, 7.651, 14.256], [8.483, 7.932, 8.444], [3.064, 1.04, 13.367], [4.455, 5.193, 5.949], [5.246, 6.572, 5.586], [1.819, 4.564, 6.313], [5.04, 10.433, 11.767], [4.248, 5.209, 7.606], [2.531, 5.39, 12.232], [0.79, 4.007, 10.419], [6.882, 7.747, 17.124], [0.079, 5.392, 10.84], [0.328, 7.123, 8.909], [7.478, 8.342, 12.585], [8.819, 9.076, 12.017], [2.279, 4.365, 10.945], [0.644, 3.569, 8.817], [4.739, 2.2, 7.663], [10.146, 8.079, 6.535], [4.772, 8.794, 6.924], [9.482, 6.315, 11.601], [6.522, 4.073, 7.998], [7.016, 1.912, 6.385], [3.622, 9.763, 9.102], [6.17, 6.789, 8.044], [6.273, 10.161, 10.787], [5.922, 2.996, 6.907], [5.887, 7.631, 6.671], [7.503, 0.618, 10.343], [8.675, 8.676, 7.019], [0.607, 1.335, 13.169], [8.685, 10.321, 7.068], [0.153, 2.87, 11.421], [0.257, 4.085, 6.21], [2.465, 3.141, 6.834], [2.591, 6.999, 11.851], [2.119, 8.528, 7.353], [7.323, 1.287, 8.834], [10.026, 3.853, 7.664], [3.101, 0.407, 6.767], [5.366, 3.873, 5.647], [5.46, 5.127, 11.698], [0.922, 7.451, 7.416], [7.737, 7.458, 15.752], [4.078, 4.972, 12.534], [9.201, 5.213, 8.064], [2.99, 8.239, 12.804], [6.214, 6.417, 12.269], [3.167, 1.871, 7.515], [7.318, 8.254, 6.181], [9.842, 2.388, 23.225], [8.487, 9.392, 24.685], [3.237, 5.888, 24.695], [8.487, 5.887, 24.686], [9.855, 5.887, 23.218], [7.186, 4.135, 24.324], [9.855, 9.389, 23.216], [4.041, 5.933, 21.089], [4.454, 9.298, 21.149], [9.577, 7.559, 19.07], [1.94, 7.637, 24.325], [7.192, 7.638, 24.316], [9.678, 4.276, 19.082], [8.429, 0.652, 22.735], [6.037, 2.39, 24.753], [10.298, 5.356, 14.685], [8.295, 7.534, 20.603], [3.179, 4.13, 22.744], [0.886, 8.865, 17.537], [1.932, 0.64, 24.332], [6.998, 4.214, 17.462], [9.639, 2.42, 21.093], [1.547, 4.44, 19.999], [0.783, 4.565, 16.218], [6.143, 9.224, 18.287], [0.785, 2.388, 24.754], [5.708, 4.135, 22.94], [0.551, 2.625, 19.375], [3.445, 3.998, 20.584], [4.603, 5.888, 23.222], [0.459, 4.135, 22.942], [6.047, 5.893, 24.745], [4.571, 2.362, 21.18], [9.093, 6.541, 15.785], [3.191, 7.64, 22.74], [5.707, 0.642, 22.94], [4.59, 2.389, 23.231], [2.28, 2.062, 20.165], [3.713, 0.606, 20.48], [2.536, 3.101, 15.626], [6.048, 9.386, 24.746], [9.584, 9.415, 21.089], [5.718, 7.64, 22.928], [7.358, 2.368, 19.881], [7.186, 0.641, 24.324], [4.714, 4.053, 19.131], [4.602, 9.39, 23.224], [0.422, 9.258, 19.422], [3.228, 2.391, 24.713], [3.251, 7.722, 20.537], [8.43, 4.129, 22.736], [8.292, 4.217, 20.52], [0.796, 5.891, 24.749], [2.261, 9.783, 19.898], [3.236, 9.391, 24.696], [1.16, 2.648, 17.538], [0.459, 0.642, 22.941], [3.178, 0.652, 22.746], [5.764, 2.648, 18.346], [7.232, 10.471, 17.209], [1.934, 4.135, 24.331], [8.479, 2.39, 24.704], [1.447, 7.628, 15.564], [0.469, 7.639, 22.932], [4.324, 2.402, 17.044], [8.442, 7.64, 22.731], [8.493, 0.738, 20.565], [0.485, 6.016, 19.368], [7.304, 9.283, 19.898], [0.795, 9.385, 24.748], [10.013, 0.689, 19.228], [7.233, 5.89, 20.374], [0.068, 2.483, 12.718], [7.731, 0.927, 16.41], [1.229, 7.552, 20.467], [4.334, 1.349, 13.756], [9.107, 5.742, 13.035], [8.238, 8.916, 15.295], [0.245, 9.672, 15.425], [2.55, 6.614, 18.618], [8.594, 3.13, 14.248], [4.572, 2.204, 14.762], [9.712, 5.874, 21.088], [3.628, 7.365, 16.55], [1.504, 3.437, 16.478], [5.113, 0.572, 18.985], [1.782, 9.294, 13.113], [7.617, 1.876, 11.351], [8.73, 0.883, 15.482], [2.832, 7.518, 15.452], [5.411, 0.735, 13.141], [4.385, 8.041, 18.685], [7.135, 2.776, 12.241], [6.852, 7.238, 13.145], [6.788, 6.984, 14.492], [3.776, 2.568, 15.836], [3.481, 7.295, 17.898], [7.579, 3.512, 16.506], [0.826, 8.72, 16.205], [9.894, 3.245, 13.737], [7.162, 2.164, 16.626], [7.544, 2.7, 13.565]]}, "structure_after_r2SCAN": {"cell_angstrom": [10.5, 10.5, 30.0], "elements": "O Si O O O O Si O O O Si O O O Si O O Si O Si O Si O O O Si O Si Si O Si Si O O O O Si O O O O O Si O O O O O Si Si Si Si O O O O O O O O Si O O Si Si Si O O Si O Si O Hf O O O Hf Hf Hf O O O Hf Hf O O O Hf Hf O O Hf O O O O Hf O O Hf Hf Hf O O O O O O Hf O Hf O O O O O Hf O Hf Hf O Hf O Hf O O O O O O Hf O Hf O O O O O Hf Hf O O O O B B O B O O O O B O O O B O O O O B O O B B O B B B B O O O", "tags": "101011110110010110111010100010111101110000100001001010100100000101101100222222211122122112121111122112221122211121212121212121212211221212111211111111111111111111111111111111", "positions_angstrom": [[8.859, 3.748, 15.55], [9.276, 6.598, 8.963], [1.874, 0.266, 11.039], [2.996, 5.014, 5.246], [6.576, 3.645, 11.65], [9.518, 10.015, 13.044], [9.524, 9.833, 14.644], [10.173, 7.891, 11.608], [1.563, 6.036, 6.977], [8.634, 6.258, 10.417], [1.961, 0.21, 12.652], [9.256, 2.443, 7.53], [2.486, 1.594, 8.97], [4.332, 8.971, 11.788], [8.118, 1.306, 7.419], [8.859, 9.989, 10.543], [5.313, 5.294, 10.069], [5.619, 5.34, 8.517], [4.31, 1.0, 10.86], [3.057, 0.506, 9.98], [1.86, 5.089, 13.346], [3.418, 9.474, 7.5], [3.725, 7.476, 13.847], [8.483, 7.932, 8.444], [3.278, 0.747, 13.408], [4.455, 5.193, 5.949], [5.246, 6.572, 5.586], [1.819, 4.564, 6.313], [5.173, 10.331, 11.596], [4.248, 5.209, 7.606], [2.83, 5.218, 12.054], [0.953, 3.915, 10.4], [7.27, 7.462, 16.932], [0.354, 5.336, 10.846], [0.328, 7.123, 8.909], [7.725, 8.224, 12.443], [9.025, 9.016, 11.86], [2.501, 4.167, 10.82], [0.644, 3.569, 8.817], [4.739, 2.2, 7.663], [10.146, 8.079, 6.535], [4.772, 8.794, 6.924], [9.796, 6.296, 11.584], [6.522, 4.073, 7.998], [7.016, 1.912, 6.385], [3.622, 9.763, 9.102], [6.17, 6.789, 8.044], [6.404, 10.077, 10.629], [5.922, 2.996, 6.907], [5.887, 7.631, 6.671], [7.639, 0.561, 10.294], [8.675, 8.676, 7.019], [0.851, 1.27, 13.221], [8.685, 10.321, 7.068], [0.346, 2.805, 11.457], [0.257, 4.085, 6.21], [2.465, 3.141, 6.834], [2.784, 6.796, 11.568], [2.119, 8.528, 7.353], [7.323, 1.287, 8.834], [10.026, 3.853, 7.664], [3.101, 0.407, 6.767], [5.366, 3.873, 5.647], [5.703, 5.004, 11.62], [0.922, 7.451, 7.416], [8.109, 7.305, 15.56], [4.343, 4.812, 12.463], [9.201, 5.213, 8.064], [3.149, 8.091, 12.463], [6.489, 6.277, 12.16], [3.167, 1.871, 7.515], [7.318, 8.254, 6.181], [10.331, 1.868, 22.664], [8.976, 8.871, 24.124], [3.726, 5.367, 24.134], [8.976, 5.367, 24.126], [10.344, 5.366, 22.657], [7.674, 3.615, 23.763], [10.344, 8.869, 22.655], [4.528, 5.42, 20.558], [4.949, 8.762, 20.578], [10.064, 7.062, 18.466], [2.429, 7.117, 23.764], [7.681, 7.118, 23.755], [10.209, 3.729, 18.52], [8.918, 0.131, 22.174], [6.526, 1.87, 24.192], [10.886, 5.429, 14.655], [8.819, 6.979, 20.06], [3.668, 3.61, 22.183], [1.552, 8.457, 17.05], [2.421, 0.119, 23.771], [7.795, 3.699, 17.796], [10.09, 1.919, 20.522], [2.002, 3.927, 19.44], [1.208, 4.679, 16.462], [6.451, 8.876, 18.055], [1.274, 1.868, 24.193], [6.197, 3.615, 22.379], [0.959, 2.082, 18.883], [3.872, 3.535, 20.048], [5.092, 5.368, 22.661], [0.948, 3.615, 22.381], [6.536, 5.373, 24.184], [5.029, 1.864, 20.576], [9.521, 6.529, 15.685], [3.68, 7.12, 22.18], [6.196, 0.122, 22.379], [5.079, 1.869, 22.67], [2.69, 1.563, 19.662], [4.008, 0.083, 20.084], [3.072, 3.453, 15.56], [6.537, 8.866, 24.185], [10.092, 8.873, 20.559], [6.206, 7.119, 22.367], [7.73, 1.702, 19.475], [7.674, 0.12, 23.762], [5.159, 3.591, 18.609], [5.091, 8.869, 22.663], [0.867, 8.696, 18.913], [3.717, 1.87, 24.152], [3.671, 7.176, 20.015], [8.918, 3.609, 22.175], [8.646, 3.74, 19.741], [1.284, 5.371, 24.188], [2.64, 9.217, 19.566], [3.725, 8.871, 24.135], [1.48, 2.311, 16.991], [0.948, 0.122, 22.38], [3.666, 0.131, 22.184], [6.046, 1.98, 18.109], [7.41, 10.362, 17.011], [2.423, 3.615, 23.77], [8.968, 1.87, 24.143], [1.647, 7.186, 15.06], [0.958, 7.118, 22.371], [4.604, 1.851, 16.728], [8.931, 7.12, 22.17], [8.967, 0.189, 20.047], [0.965, 5.416, 18.587], [7.769, 8.874, 19.514], [1.284, 8.865, 24.186], [10.469, 0.146, 18.671], [7.639, 5.453, 19.882], [0.349, 2.44, 12.76], [7.96, 0.788, 16.203], [1.679, 6.948, 19.829], [4.566, 1.207, 13.602], [9.586, 5.8, 13.092], [8.415, 8.804, 15.074], [0.455, 9.313, 15.156], [3.088, 5.982, 18.114], [8.953, 3.221, 14.245], [4.817, 2.288, 14.367], [10.135, 5.351, 20.458], [3.895, 6.906, 16.049], [1.927, 3.44, 16.356], [5.326, 0.063, 18.567], [1.94, 9.099, 12.894], [7.861, 1.692, 11.434], [9.039, 0.726, 15.365], [3.095, 7.138, 14.998], [5.604, 0.524, 13.003], [4.742, 7.605, 18.161], [7.44, 2.754, 12.17], [7.157, 7.088, 13.01], [7.182, 6.749, 14.335], [4.123, 2.507, 15.594], [3.889, 6.793, 17.4], [8.065, 3.283, 16.574], [1.151, 8.337, 15.794], [10.278, 3.259, 13.803], [7.363, 2.065, 16.319], [7.911, 2.941, 13.462]]}, "run_times": ["melt and quench of 2 cells with the learned potential PET-MAD, 64 runs (174 atoms): 2,327 to 4,877 s each on 4 vCPUs (AMD EPYC, Intel Xeon).", "r²SCAN relaxation, 128 runs (174 atoms): 106 to 581 s each on 16 vCPUs (AMD EPYC, Intel Xeon).", "HSE06 single point, 4 runs (174 atoms): 406 to 969 s each on 16 vCPUs (AMD EPYC, Intel Xeon)."]}